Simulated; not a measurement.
{"formula": "C16H24N2NiO10S2", "space_group": "P-1", "property": "band gap", "method": {"name": "HSE06, without phonons or spin–orbit coupling", "program": "dft", "known_error": "In our tests on 44 magnetic insulators of 3d metals, HSE06 missed the measured gap, mostly an edge of absorption, by 0.7 eV on average, and was usually too wide."}, "notes": ["The least direct gap is taken within one spin.", "Excitations within a partly filled d shell can absorb light far below this gap.", "Coordinates of k are in the reciprocal axes of the conventional cell.", "The remaining notes are on the crystal's structure and ground state.", "r²SCAN+rVV10 can choose the wrong magnetic order, or give one to a crystal that really has none."], "caution": "The crystal's structure or ground state is in some doubt; see the notes after the results.", "structure": {"cell": {"a": 4.741, "b": 8.497, "c": 13.005, "alpha": 86.84, "beta": 78.58, "gamma": 86.1}, "sites": [["N", "2i", 0.2704, 0.7272, 0.7078], ["H", "2i", 0.0749, 0.5708, 0.3296], ["H", "2i", 0.1121, 0.1405, 0.1607], ["H", "2i", 0.1566, 0.7695, 0.0962], ["H", "2i", 0.2075, 0.4148, 0.4834], ["H", "2i", 0.2066, 0.6703, 0.8666], ["H", "2i", 0.2173, 0.1666, 0.5826], ["H", "2i", 0.3026, 0.839, 0.2885], ["H", "2i", 0.3909, 0.0404, 0.1121], ["H", "2i", 0.3699, 0.5264, 0.1518], ["H", "2i", 0.3878, 0.3339, 0.6134], ["H", "2i", 0.4374, 0.7978, 0.0057], ["H", "2i", 0.4546, 1.0071, 0.3201], ["Ni", "1a", 0, 0, 0], ["C", "2i", 0.2576, 0.4856, 0.3201], ["C", "2i", 0.2653, 0.1361, 0.7906], ["C", "2i", 0.3329, 0.4, 0.4053], ["C", "2i", 0.3424, 0.6439, 0.7917], ["C", "2i", 0.4159, 0.2082, 0.5991], ["C", "2i", 0.4227, 0.4627, 0.2205], ["C", "2i", 0.4287, 0.7072, 0.6086], ["C", "2i", 0.4998, 0.1187, 0.6937], ["O", "2i", 0.0499, 0.8296, 0.7184], ["O", "2i", 0.049, 0.2273, 0.7878], ["O", "2i", 0.2304, 0.1086, 0.0917], ["O", "2i", 0.2305, 0.7862, 0.0191], ["O", "2i", 0.3077, 0.0549, 0.8726], ["S", "2i", 0.2972, 0.8262, 0.5136]], "relaxed_in": "r²SCAN+rVV10", "starting_structure": "a measured one from the Crystallography Open Database"}, "values": {"band_gap_eV": 3.88, "gap_type": "between opposite spins", "valence_top_at": "zone-boundary point k = (0.5, 0, 0)", "conduction_bottom_at": "zone-boundary point k = (0, 0.5, 0.5)", "least_direct_gap_eV": 3.91, "least_direct_gap_at": "zone-boundary point k = (0.5, 0, 0.5)"}, "ground_state": {"method": "r²SCAN+rVV10", "program": "dft", "energy_above_hull_meV_per_atom": 222, "band_gap_eV": 3.09, "magnetic_order": "ferromagnetic", "kind_of_order_is_decided_in_this_method": false}, "notes_on_the_results": {"notes": ["The valence top is in the majority spin, and the conduction bottom in the other.", "The remaining notes are on the crystal's structure and ground state.", "The magnetic order is undecided, since the lowest states are too close to rank with confidence."]}, "run_times": {"this_property": ["HSE06 single point with band energies (55 atoms, 16 k-points, bands at 5 k-points, spin-polarised): 2.2 min on 32 vCPUs (Intel Xeon)."]}}